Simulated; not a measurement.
{"formula": "MgPd2Al2", "space_group": "P4/mbm", "property": "plasma frequency and Fermi velocity", "method": {"name": "r²SCAN", "program": "The DFT code and BoltzTraP2 26.3.1", "known_error": "In our tests on 28 metals, its plasma frequencies missed the measured ones by 13% in the median and were mostly too high, most of all in the magnets Fe and FeSn, at 1.7 and 2.6 times the measured."}, "notes": ["BoltzTraP2 interpolated the bands from 147 irreducible k-points. The sums over the Fermi surface are at 300 K, without spin–orbit coupling. The plasma frequency is Drude's, unscreened. All electrons are taken to have one mean free path λ, which isn't calculated. Correlations that make electrons heavier are left out."], "structure": {"cell": {"a": 7.223, "c": 3.012}, "sites": [["Mg", "2a", 0, 0, 0], ["Pd", "4g", 0.1479, 0.6479, 0], ["Al", "4h", 0.3533, 0.8533, 0.5]], "relaxed_in": "r²SCAN", "starting_structure": "a calculated one from the Alexandria database"}, "values": {"plasma_frequency_eV": 5.05, "rms_fermi_velocity_1e5_m_per_s": 8.53, "resistivity_times_mean_free_path_1e-16_ohm_m2": 17.5, "lowest_plasma_frequency_eV": 4.97, "highest_plasma_frequency_eV": 5.2, "resistivity_times_mean_free_path_along_best_axis_1e-16_ohm_m2": 15.2, "resistivity_times_mean_free_path_along_worst_axis_1e-16_ohm_m2": 19.0}, "ground_state": {"method": "r²SCAN", "program": "dft", "energy_above_hull_meV_per_atom": 35, "magnetic_order": "none"}, "notes_on_the_results": {"notes": ["The plasma frequency is 4.97 eV in the ab plane and 5.20 along c, with a root mean square of 5.05. On their own k-mesh, these sums have 0.21 states per eV and atom at the Fermi level.", "The resistivity times λ is 19.0 × 10⁻¹⁶ Ω m² in the ab plane and 15.2 along c, with a harmonic mean of 17.5."]}, "run_times": {"this_property": ["r²SCAN single point with band energies (10 atoms, 288 k-points, bands at 60 k-points): 13 s on 4 vCPUs (AMD EPYC).", "r²SCAN single point with band energies, 2 runs (10 atoms, 288 k-points): 8 s (bands at 147 k-points) and 10 s (bands at 320 k-points) on 16 vCPUs (AMD EPYC).", "BoltzTraP2, band interpolation and Boltzmann transport, 2 runs (10 atoms, 6 bands): 11 s (60 irreducible k-points) and 13 s (147 irreducible k-points) on 4 vCPUs (AMD EPYC).", "Together these used 7.3 vCPU-minutes."]}}